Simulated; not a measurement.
{"material": "ZrNi₂Ga on CdSe(0001)", "family": "metallic compounds on III–V and II–VI semiconductors", "design": {"semiconductor": "CdSe", "face": "(0001)", "contact": "ZrNi2Ga"}, "name": "ZrNi₂Ga on CdSe(0001)", "semiconductor": "CdSe", "semiconductor_face": "(0001)", "contact": "ZrNi2Ga", "contact_structure": "relaxed from COD 1522464", "contact_space_group": "Fm-3m", "spin": "none, so any magnetic order is left out", "terminating_element": null, "segregated_element": null, "method": "Periodic cells of alternating semiconductor and contact, each with two interfaces and its own orientation of the contact, which takes the strain. The learned potential PET-MAD chose each cell's endings and arrangement. Our DFT code then relaxed all but the semiconductor's middle in r²SCAN (PAW, 480 eV). A barrier joins r²SCAN's Fermi level to the bulk's HSE06 band edges through the electrostatic potential in that middle, with spin–orbit coupling in the valence edge. It is the named face's, and the interface energy is the mean of that face's and the opposite one's. The interface energy is against the bulk semiconductor and the strained contact, whose strain energy is the learned potential's, at the chemical potentials given, which are in the middle of any range that is left free, and against the pure element for any added atoms. That with no reservoir has each cell at the potentials that favour it least, of those that the two crystals allow. A relaxation has settled once its forces are under 0.12 eV/Å and the next step promises under 0.03 eV, or once they are under 0.35 eV/Å and two steps have gained under 0.03 eV.", "check_against_measurements": {"summary": "This method failed its comparison with measurements on such contacts. Against 47 published barriers of cleanly laid contacts on III–V crystals, nearly all pure metals and two on an antimony-covered face, it was 0.30 eV off (root mean square), and 0.19 eV too low on average. The difference between two contacts on one crystal was 0.22 eV off, which is worse than the 0.17 eV of predicting none, though the difference between two semiconductors under one metal did beat that. These compounds, the ordered alloys and interface energies are unchecked. So these values are this method's, and aren't known to be a real contact's.", "properties": {}}, "notes": ["on this polar face the barrier is rough, as the potential's slope in the semiconductor's middle is followed in a straight line to the face", "every interface is clean and at 0 K; the search lets the outer 3 to 4 Å of each crystal mix, which for a reactive metal can take up most or all of the contact, as that may be only 11 Å thick", "the search is short and can miss the lowest arrangement, and the barriers have no image lowering or band bending", "the k-mesh is shifted to leave out the zone's centre, so states at a band's very edge aren't sampled; a negative barrier means that the Fermi level lies in the band, and its size is rough", "VASP supplied the band edges' small steps from the k-mesh to the true extrema, and the spin–orbit shift", "the search could add or remove outer atoms, so the element that meets the contact needn't be the one that usually ends this face", "the comparison with measurements above has no II–VI crystal; in a separate one, electron barriers on ZnS, ZnTe and CdTe were nearly 0.4 eV too low"], "caution": "Some of these results are doubtful; see the notes after them.", "electron_barrier_eV": -0.52, "hole_barrier_eV": 1.94, "hse06_band_gap_eV": 1.41, "interface_energy_J_per_m2": -0.42, "interface_energy_with_no_reservoir_J_per_m2": 0.68, "values_are": "means over the cells", "cells_without_a_result": 0, "barrier_standard_error_eV": 0.14, "barrier_standard_error_is": "from the 0.14 eV by which such a contact's cells usually scatter", "chemical_potentials_against_the_elements_eV": {"Cd": -0.76, "Se": -0.76, "Zr": -0.72, "Ni": -0.36, "Ga": -0.72}, "cells": [{"contact_face": "(111)", "contact_strains_percent": [1.4, 1.4], "area_angstrom2": 49.1, "formula": "Cd20Ga12Ni24Se25Zr14", "electron_barrier_eV": -0.52, "hole_barrier_eV": 1.94, "interface_energy_J_per_m2": -0.42, "rough_electron_barrier_at_the_opposite_face_eV": 0.35, "depth_of_the_deepest_atom_whose_bonding_differs_from_the_bulks_angstrom": 3.6, "k_mesh": [4, 4, 1], "largest_force_eV_per_angstrom": 0.105, "relaxation_settled": true, "thickest_mixed_layer_angstrom": 0.5, "contact_atoms": 50, "contact_atoms_over_3.6_angstrom_from_the_semiconductors": 35, "structure_from_the_learned_potential": {"lattice_angstrom": [[0.0, 7.528, 0.0], [-6.519, -3.764, 0.0], [-0.095, -0.009, 41.549]], "species": ["Ni", "Ni", "Ni", "Ga", "Ga", "Ga", "Ni", "Ni", "Ni", "Cd", "Zr", "Zr", "Se", "Se", "Se", "Cd", "Se", "Se", "Se", "Cd", "Cd", "Cd", "Se", "Se", "Se", "Cd", "Cd", "Cd", "Se", "Se", "Se", "Cd", "Cd", "Cd", "Se", "Se", "Se", "Cd", "Cd", "Cd", "Se", "Se", "Se", "Cd", "Cd", "Cd", "Se", "Se", "Se", "Cd", "Cd", "Cd", "Se", "Se", "Se", "Se", "Zr", "Zr", "Zr", "Ni", "Ni", "Ni", "Ga", "Ga", "Ga", "Ni", "Ni", "Ni", "Zr", "Zr", "Zr", "Ni", "Ni", "Ni", "Ga", "Ga", "Ga", "Ni", "Ni", "Ni", "Zr", "Zr", "Zr", "Ni", "Ni", "Ni", "Ga", "Ga", "Ga", "Ni", "Ni", "Ni", "Zr", "Zr", "Zr"], "cartesian_positions_angstrom": [[-2.109, 3.756, -16.852], [-6.441, 3.744, -16.578], [-4.275, -0.027, -16.087], [-4.259, 4.902, -15.986], [-2.024, 1.277, -15.938], [-6.517, 1.272, -15.955], [-4.396, 2.451, -15.163], [-2.087, -1.177, -15.158], [-6.317, -1.397, -15.107], [-2.077, 3.724, -14.201], [-6.471, 3.699, -13.955], [-4.232, 0.02, -13.692], [-4.314, 2.541, -12.749], [-2.087, 6.264, -12.74], [-6.265, -1.412, -12.686], [-4.336, 4.957, -10.761], [-2.253, 3.804, -9.43], [-4.332, -0.086, -9.461], [-6.444, -3.732, -9.397], [-6.509, -1.246, -8.408], [-2.15, 6.282, -8.405], [-4.339, 2.462, -8.398], [-6.519, -1.255, -5.757], [-2.173, 6.273, -5.757], [-4.346, 2.509, -5.757], [-4.346, 0.0, -4.877], [0.0, 0.0, -4.877], [-2.173, 3.764, -4.877], [-4.346, 0.0, -2.212], [0.0, 0.0, -2.212], [-2.173, 3.764, -2.212], [-6.519, -1.255, -1.332], [-2.173, 6.273, -1.332], [-4.346, 2.509, -1.332], [-6.519, -1.255, 1.332], [-2.173, 6.273, 1.332], [-4.346, 2.509, 1.332], [-4.346, 0.0, 2.212], [0.0, 0.0, 2.212], [-2.173, 3.764, 2.212], [-4.346, 0.0, 4.877], [0.0, 0.0, 4.877], [-2.173, 3.764, 4.877], [-6.519, -1.255, 5.757], [-2.173, 6.273, 5.757], [-4.346, 2.509, 5.757], [-6.559, -1.24, 8.443], [-2.13, 6.288, 8.443], [-4.346, 2.461, 8.443], [-2.226, 3.79, 9.28], [-4.344, -0.07, 9.265], [-6.463, -3.738, 9.284], [-4.356, -2.505, 11.374], [-1.753, 3.516, 12.041], [-0.438, -0.241, 12.044], [-4.357, 0.5, 12.009], [-4.353, 2.902, 13.059], [-2.523, -1.454, 13.071], [-6.184, -1.449, 13.08], [-4.346, 0.034, 14.378], [-0.025, -0.014, 14.429], [-2.153, 3.748, 14.426], [-2.163, 1.254, 15.205], [-0.015, 5.012, 15.207], [-4.352, -2.513, 15.249], [-4.355, 2.489, 15.555], [-2.164, -1.256, 15.59], [-0.02, 2.511, 15.61], [-2.189, 3.75, 16.934], [-4.336, 0.03, 16.862], [0.001, -0.016, 16.937], [-4.347, -2.425, 17.86], [0.022, 5.0, 17.934], [-2.174, 1.249, 17.967], [-0.037, 2.472, 18.635], [-2.153, -1.295, 18.636], [-4.359, 2.525, 18.643], [-2.175, 3.688, 19.578], [-4.38, -0.054, 19.345], [-0.064, -0.043, 19.597], [-4.368, -2.458, 20.426], [0.074, 4.93, 20.475], [-2.297, 1.153, 20.505], [-0.174, 2.352, 21.25], [-2.033, -1.423, 21.23], [-4.382, 2.681, 21.226], [-2.194, 3.72, 22.169], [-4.388, -0.069, 22.094], [-0.024, -0.042, 22.232], [-4.355, -2.816, 23.035], [-0.285, 5.101, 23.078], [-1.93, 1.395, 23.106], [0.172, 2.58, 23.889], [-2.378, -1.159, 23.849], [-4.371, 2.251, 23.841]]}, "structure_relaxed_in_r2scan": {"lattice_angstrom": [[0.0, 7.528, 0.0], [-6.519, -3.764, 0.0], [0.051, -0.032, 41.478]], "species": ["Ni", "Ni", "Ni", "Ga", "Ga", "Ga", "Ni", "Ni", "Ni", "Cd", "Zr", "Zr", "Se", "Se", "Se", "Cd", "Se", "Se", "Se", "Cd", "Cd", "Cd", "Se", "Se", "Se", "Cd", "Cd", "Cd", "Se", "Se", "Se", "Cd", "Cd", "Cd", "Se", "Se", "Se", "Cd", "Cd", "Cd", "Se", "Se", "Se", "Cd", "Cd", "Cd", "Se", "Se", "Se", "Cd", "Cd", "Cd", "Se", "Se", "Se", "Se", "Zr", "Zr", "Zr", "Ni", "Ni", "Ni", "Ga", "Ga", "Ga", "Ni", "Ni", "Ni", "Zr", "Zr", "Zr", "Ni", "Ni", "Ni", "Ga", "Ga", "Ga", "Ni", "Ni", "Ni", "Zr", "Zr", "Zr", "Ni", "Ni", "Ni", "Ga", "Ga", "Ga", "Ni", "Ni", "Ni", "Zr", "Zr", "Zr"], "cartesian_positions_angstrom": [[-2.187, 3.773, -16.874], [-6.513, 3.763, -16.174], [-4.339, -0.005, -16.145], [-4.307, 4.985, -15.981], [-2.154, 1.294, -15.948], [-6.55, 1.236, -15.941], [-4.439, 2.454, -15.052], [-2.167, -1.142, -15.049], [-6.357, -1.357, -15.045], [-2.144, 3.751, -14.222], [-6.524, 3.703, -13.746], [-4.302, 0.038, -13.724], [-4.338, 2.543, -12.644], [-2.197, 6.259, -12.644], [-6.356, -1.353, -12.637], [-4.298, 4.992, -10.874], [-2.244, 3.806, -9.4], [-4.332, -0.091, -9.414], [-6.433, -3.731, -9.411], [-6.53, -1.248, -8.428], [-2.132, 6.291, -8.419], [-4.341, 2.465, -8.419], [-6.519, -1.255, -5.757], [-2.173, 6.273, -5.757], [-4.346, 2.509, -5.757], [-4.346, 0.0, -4.877], [0.0, 0.0, -4.877], [-2.173, 3.764, -4.877], [-4.346, 0.0, -2.212], [0.0, 0.0, -2.212], [-2.173, 3.764, -2.212], [-6.519, -1.255, -1.332], [-2.173, 6.273, -1.332], [-4.346, 2.509, -1.332], [-6.519, -1.255, 1.332], [-2.173, 6.273, 1.332], [-4.346, 2.509, 1.332], [-4.346, 0.0, 2.212], [0.0, 0.0, 2.212], [-2.173, 3.764, 2.212], [-4.346, 0.0, 4.877], [0.0, 0.0, 4.877], [-2.173, 3.764, 4.877], [-6.519, -1.255, 5.757], [-2.173, 6.273, 5.757], [-4.346, 2.509, 5.757], [-6.558, -1.233, 8.428], [-2.136, 6.294, 8.43], [-4.347, 2.47, 8.428], [-2.22, 3.792, 9.304], [-4.345, -0.055, 9.292], [-6.469, -3.736, 9.308], [-4.371, -2.511, 11.319], [-1.742, 3.504, 12.044], [-0.486, -0.25, 12.043], [-4.378, 0.548, 12.03], [-4.369, 2.938, 13.112], [-2.57, -1.454, 13.065], [-6.162, -1.451, 13.068], [-4.369, 0.079, 14.397], [-0.054, 0.01, 14.403], [-2.137, 3.752, 14.416], [-2.18, 1.264, 15.236], [0.006, 5.034, 15.243], [-4.349, -2.504, 15.236], [-4.339, 2.488, 15.65], [-2.154, -1.233, 15.542], [-0.027, 2.522, 15.585], [-2.147, 3.781, 16.886], [-4.342, 0.002, 16.884], [-0.015, 0.009, 16.894], [-4.376, -2.486, 17.779], [0.014, 5.057, 17.872], [-2.194, 1.285, 17.846], [0.01, 2.5, 18.613], [-2.148, -1.255, 18.619], [-4.335, 2.514, 18.608], [-2.11, 3.72, 19.48], [-4.338, -0.035, 19.488], [0.058, -0.016, 19.531], [-4.307, -2.524, 20.367], [0.034, 5.013, 20.409], [-2.174, 1.229, 20.391], [-0.034, 2.487, 21.22], [-2.154, -1.296, 21.268], [-4.319, 2.56, 21.275], [-2.127, 3.738, 22.092], [-4.32, -0.032, 22.138], [0.037, -0.004, 22.165], [-4.177, -2.628, 22.944], [-0.062, 4.922, 22.983], [-2.09, 1.346, 22.964], [0.132, 2.445, 23.886], [-2.136, -1.192, 23.896], [-4.369, 2.42, 23.892]]}}], "notes_on_the_results": {"notes": ["in cell 1 the two interfaces together are rich in the semiconductor's anions, as the search could choose among a face's endings and add atoms; a real contact with fewer to draw on could have another barrier", "at electron barriers under 0.16 eV the Fermi level is inside r²SCAN's own conduction band, whose electrons may hold the barrier up", "a negative interface energy may mean that the two crystals gain by reacting, or may come from where a free chemical potential was put in its range. The barrier is that of the arrangements found, and another search could give a different one", "the search could add or remove atoms at the chemical potentials given, as if from a reservoir, and the interface energy includes what that gained; had the two crystals been their only source, with pure elements left over, the same cells would give 0.68 J/m², or less if those elements reacted in turn", "the calculated gap is 0.2 to 0.4 eV narrower than the measured one"]}, "run_times": ["structure search with the learned potential PET-MAD (95 atoms): 385 s on 16 vCPUs (Intel Xeon).", "r²SCAN relaxation in our DFT code (95 atoms): 330 s on 16 vCPUs (AMD EPYC).", "r²SCAN single point in our DFT code (95 atoms): 628 s on 16 vCPUs (AMD EPYC)."]}